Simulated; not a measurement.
{"formula": "ZnTa2O6", "space_group": "P4_2/mnm", "property": "the electronic and static permittivities, Born charges and optical vibrations at Γ", "method": {"name": "the dielectric response, starting from the crystal as relaxed in RPBE", "program": "our DFT code", "run_in": "RPBE", "as_run": ["Our DFT code calculated the response to a field and the vibrations at Γ by perturbation theory in RPBE, for the relaxed crystal. The k-mesh may be coarse for the vibrations. It wasn't refined further, since a small error in their forces would change the static permittivity by under 4%."], "by_quantity": ["birefringence: RPBE, of the electrons alone, at long wavelengths; in size", "refractive index: RPBE, of the electrons alone, at long wavelengths"], "in_general": "Perturbation theory gives the electronic permittivity and, except in most magnets, the Born charges. Where it can't take the ground state's functional, another stands in. Harmonic vibrations give the ions' part. Against measurements, r²SCAN's electronic permittivity was typically 5% off (HSE06's 2%), at worst 31% high or 66% low, and the top frequency 3%. Across 120 crystals, r²SCAN's static permittivity was typically 4% off below 20, and 21% above. Our DFT code gives the electrons' response and force constants. A repeat uses VASP. Our own scripts take slopes where runs give only forces or Berry phases, impose symmetry and sum rules, find the modes, and apply Gonze and Lee's formulas.", "caveats": ["This is the trirutile form. The usual form is orthorhombic, so a measurement may be of that."]}, "notes": ["Our DFT code calculated the response to a field and the vibrations at Γ by perturbation theory in RPBE, for the relaxed crystal. The k-mesh may be coarse for the vibrations. It wasn't refined further, since a small error in their forces would change the static permittivity by under 4%."], "caution": "Some of these results are doubtful; see the notes after them.", "structure": {"cell": {"a": 4.84, "c": 9.3}, "sites": [["Zn", "2a", 0, 0, 0], ["Ta", "4e", 0, 0, 0.3314], ["O", "4f", 0.314, 0.314, 0], ["O", "8j", 0.2943, 0.2943, 0.3207]], "relaxed_in": "RPBE", "starting_structure": "a calculated one from the Materials Cloud three-dimensional crystals database, as copied in the data set Massive Atomic Diversity"}, "values": {"electronic_permittivity": 5.5, "static_permittivity": 56.0, "refractive_index": 2.346, "birefringence": 0.077, "lowest_optical_vibration_at_Γ_in_cm⁻¹": -18, "highest_vibration_at_Γ_without_the_longitudinal_shift_in_cm⁻¹": 835, "highest_vibration_at_Γ_with_the_longitudinal_shift_in_cm⁻¹": 835}, "notes_on_the_results": {"notes": ["Electronic permittivity ε∞, with the ions held: 5.38 in the plane of a and b and 5.74 along c, with a mean of 5.50. Well below the gap and above the vibrations, the mean gives a refractive index of 2.346, and the birefringence is 0.077, with the higher index for a field along c.", "Born charges in e, as means over directions: Zn +2.72 (principal values +2.31, +2.88 and +2.96), Ta +7.37 (principal values +6.24, +7.85 and +8.02), O1 −2.72 (principal values −4.15, −2.79 and −1.22), O2 −3.00 (principal values −5.59, −2.10 and −1.32).", "Static permittivity, with the ions free and the cell held: 59.8 in the plane of a and b and 48.5 along c, with a mean of 56.0. Of the 50.5 that the ions add to the mean, 20.0 comes from the vibration at 183 cm⁻¹ (kinetic energy 60% O and 34% Ta), 8.77 from that at 123 cm⁻¹ (84% Zn and 12% O) and 8.63 from that at 239 cm⁻¹ (61% O, 29% Ta and 10% Zn). No mean frequency of the polar vibrations is given, since the lowest vibration came out imaginary.", "Optical vibrations at Γ, without the longitudinal shift, run from 18i to 835 cm⁻¹, and number 51. The lowest one's kinetic energy is 100% Ta, and the highest one's 98% O. With the field that a long polar wave brings, the polar vibrations reach 827 cm⁻¹ at most, so the highest frequency is still the 835 of one that isn't polar.", "The lowest frequency is too near zero to tell whether the crystal would distort, since for such a vibration a real one under 20 cm⁻¹ can't be told from an imaginary one."], "on_the_method": {"caveats": ["No mean frequency of the polar vibrations is given, since the lowest vibration came out imaginary.", "The lowest frequency is too near zero to tell whether the crystal would distort, since for such a vibration a real one under 20 cm⁻¹ can't be told from an imaginary one."]}}, "run_times": {"this_calculation": ["Our DFT code, RPBE DFPT Γ-point phonons, permittivity and Born charges with their ground state (18 atoms, 64 k-points, 64-point k-mesh for the density and further k-points of its own for the field's response): 37 s on 16 vCPUs (Intel Xeon)."]}}